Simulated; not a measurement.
{"material": "amorphous Si₀.₉Hf₀.₁O₂ on monolayer WS₂", "family": "amorphous insulators on monolayer channels", "design": {"channel": "WS2", "host": "Si", "guest": "Hf", "share": 0.1, "nitrogen": 0}, "what": "one cell of amorphous Si₀.₉Hf₀.₁O₂", "formula": "Hf4O76Si34", "method": "Quenched from the melt with the learned potential PET-MAD, which also gave the vibrations, and relaxed with its cell in r²SCAN (our DFT code). The gap with vibrations is from one snapshot, so its difference from the gap at rest is noisy. A gap is at Γ. It passes over one filled level for every 20 anions, and up to as many empty ones that are spread over fewer than ten atoms. The optical permittivity is from r²SCAN in VASP.", "check_against_measurements": {"summary": "This method failed its check, against 20 barriers for holes by photoemission on MoS₂ and WS₂ of one or more layers. A change of insulator was 1.31 eV off (root mean square), where 0.5 was allowed and predicting no change gives 1.28. The values were 1.0 eV off, and the worst, one each of TiO₂ and ZnO, 2.5 eV. Three changes of channel on silica were 0.95 eV off, against 0.57. Six conduction edges by internal photoemission were from 0.4 eV too low to 1.4 eV too high. These figures are from before hydrogen was tethered to the anions in the melt. The channel's gap, which the barrier for electrons subtracts, is unchecked, as are the density, the permittivity and the bonds.", "properties": {}}, "caveats": ["By our own rule, a cell is partly crystallised if its cations' strongest Bragg peak is over half a perfect crystal's. Glassy ones have 0.15 to 0.4 of it, and some lie between.", "The hybrid's gaps of these glasses can miss those of real films by about 2 eV either way. Silica's is 9.9 eV against a measured 8.9 (Afanas'ev and Stesmans, 2000)."], "quench_ps": 13.8, "partly_crystallised": false, "density_g_cm3": 2.808, "optical_permittivity_zz": 2.258, "gap_ev": {"r2scan": 5.839, "hse06": 6.954, "dielectric_dependent_pbe0": 9.696, "dielectric_dependent_pbe0_with_vibrations": 9.362}, "cations": {"Hf": {"anions_around": 4.75, "median_bond_angstrom": 1.959}, "Si": {"anions_around": 4.0, "median_bond_angstrom": 1.623}}, "largest_force_left_ev_angstrom": 0.022, "structure_from_learned_potential": {"lattice_angstrom": [[11.974, 0.0, 0.0], [0.0, 11.974, 0.0], [0.0, 0.0, 11.974]], "sites_fractional": [["O", 0.7672, 0.8287, 0.2223], ["Hf", 0.0031, 0.0476, 0.0357], ["O", 0.386, 0.9831, 0.0887], ["O", 0.1368, 0.1952, 0.6027], ["Si", 0.5218, 0.0848, 0.8663], ["O", 0.579, 0.8724, 0.1299], ["O", 0.568, 0.6662, 0.5787], ["O", 0.5954, 0.685, 0.2349], ["Si", 0.2722, 0.7335, 0.2107], ["O", 0.9623, 0.3839, 0.2018], ["O", 0.9874, 0.8734, 0.2558], ["Si", 0.4027, 0.3872, 0.2171], ["O", 0.3059, 0.3309, 0.5512], ["Si", 0.2683, 0.8608, 0.6092], ["O", 0.0457, 0.9993, 0.6582], ["O", 0.3847, 0.7967, 0.5816], ["Si", 0.9697, 0.7951, 0.9042], ["Si", 0.2816, 0.4071, 0.012], ["O", 0.1702, 0.1044, 0.7994], ["Si", 0.4888, 0.5275, 0.9531], ["O", 0.9655, 0.1833, 0.7396], ["O", 0.101, 0.4829, 0.3352], ["O", 0.2799, 0.1587, 0.4249], ["O", 0.547, 0.1939, 0.9438], ["O", 0.2242, 0.6378, 0.5319], ["Si", 0.0212, 0.371, 0.3255], ["O", 0.7235, 0.538, 0.8951], ["O", 0.793, 0.2962, 0.8277], ["Si", 0.8882, 0.7258, 0.5263], ["O", 0.3904, 0.087, 0.8329], ["O", 0.5436, 0.5633, 0.0683], ["Si", 0.8637, 0.8465, 0.312], ["O", 0.1104, 0.5439, 0.7743], ["O", 0.7729, 0.7203, 0.5963], ["O", 0.3749, 0.3229, 0.3296], ["O", 0.1034, 0.2614, 0.3293], ["O", 0.4917, 0.2388, 0.4888], ["Si", 0.6939, 0.6105, 0.5802], ["Si", 0.1756, 0.1427, 0.3392], ["O", 0.7724, 0.4687, 0.2714], ["O", 0.1979, 0.3458, 0.7512], ["Si", 0.2105, 0.7908, 0.8323], ["Si", 0.9421, 0.9136, 0.6685], ["O", 0.1709, 0.6448, 0.1873], ["Hf", 0.6737, 0.0175, 0.6288], ["Si", 0.078, 0.1223, 0.6996], ["O", 0.1855, 0.7954, 0.6983], ["O", 0.3015, 0.731, 0.3429], ["O", 0.9443, 0.1764, 0.9521], ["O", 0.715, 0.7088, 0.0471], ["O", 0.5987, 0.0792, 0.7586], ["Si", 0.4809, 0.2964, 0.9944], ["O", 0.9917, 0.3712, 0.843], ["O", 0.5084, 0.6132, 0.8533], ["Si", 0.4892, 0.9096, 0.0375], ["Si", 0.9203, 0.2562, 0.8452], ["O", 0.539, 0.4022, 0.9183], ["O", 0.9527, 0.6017, 0.2297], ["O", 0.9591, 0.8339, 0.562], ["Si", 0.3656, 0.2619, 0.4502], ["Si", 0.4461, 0.7339, 0.8526], ["O", 0.2597, 0.9132, 0.8658], ["Si", 0.5152, 0.7863, 0.6167], ["Si", 0.9787, 0.0049, 0.3009], ["O", 0.0884, 0.6996, 0.3771], ["O", 0.3143, 0.7053, 0.8405], ["O", 0.2861, 0.4032, 0.1473], ["O", 0.2007, 0.856, 0.4927], ["O", 0.9119, 0.3845, 0.4122], ["O", 0.2953, 0.983, 0.6616], ["O", 0.3485, 0.2964, 0.9664], ["O", 0.0798, 0.0528, 0.3766], ["Si", 0.6663, 0.772, 0.1562], ["Si", 0.4937, 0.613, 0.1839], ["O", 0.7422, 0.547, 0.4689], ["O", 0.9481, 0.9019, 0.985], ["O", 0.958, 0.6153, 0.5557], ["O", 0.8949, 0.6866, 0.9316], ["O", 0.6886, 0.3417, 0.4429], ["Si", 0.0778, 0.6057, 0.2795], ["O", 0.5543, 0.9835, 0.9469], ["Si", 0.618, 0.2683, 0.5351], ["Hf", 0.681, 0.4099, 0.7894], ["O", 0.3565, 0.5117, 0.9706], ["Si", 0.7903, 0.614, 0.9819], ["O", 0.857, 0.7438, 0.3965], ["Si", 0.8792, 0.4924, 0.1904], ["O", 0.4549, 0.798, 0.9698], ["O", 0.1641, 0.0231, 0.0437], ["O", 0.4559, 0.5057, 0.2561], ["O", 0.1036, 0.4112, 0.5672], ["Si", 0.1153, 0.4219, 0.8311], ["O", 0.2382, 0.0851, 0.2308], ["O", 0.9458, 0.8363, 0.7784], ["Si", 0.2796, 0.0245, 0.7913], ["O", 0.2363, 0.8592, 0.1754], ["O", 0.8252, 0.978, 0.6667], ["O", 0.839, 0.5202, 0.0676], ["O", 0.4893, 0.3246, 0.1276], ["Si", 0.2571, 0.9882, 0.1354], ["O", 0.6791, 0.1478, 0.5363], ["O", 0.8611, 0.9749, 0.3676], ["Hf", 0.1005, 0.5666, 0.6109], ["O", 0.161, 0.4185, 0.9588], ["O", 0.9651, 0.0818, 0.1905], ["Si", 0.7802, 0.4333, 0.4034], ["O", 0.5072, 0.8009, 0.7535], ["O", 0.7092, 0.5236, 0.679], ["O", 0.3863, 0.6904, 0.1536], ["Si", 0.1883, 0.3195, 0.617], ["O", 0.5862, 0.8908, 0.5715], ["O", 0.103, 0.7612, 0.9064], ["Si", 0.2059, 0.7319, 0.4374], ["O", 0.6128, 0.3238, 0.6582]]}, "structure_after_r2scan": {"lattice_angstrom": [[11.783, 0.188, 0.242], [0.188, 11.827, -0.238], [0.242, -0.238, 12.254]], "sites_fractional": [["O", 0.7562, 0.8375, 0.2348], ["Hf", 0.9951, 0.0545, 0.0345], ["O", 0.3827, 0.9745, 0.0716], ["O", 0.1443, 0.1873, 0.6121], ["Si", 0.521, 0.0771, 0.8694], ["O", 0.5776, 0.8737, 0.1223], ["O", 0.5719, 0.6584, 0.5755], ["O", 0.5901, 0.6909, 0.2361], ["Si", 0.2674, 0.7401, 0.2108], ["O", 0.9737, 0.3844, 0.1953], ["O", 0.9821, 0.8723, 0.2509], ["Si", 0.3915, 0.3938, 0.2185], ["O", 0.3053, 0.328, 0.5527], ["Si", 0.2676, 0.8559, 0.6126], ["O", 0.0479, 0.9943, 0.6708], ["O", 0.387, 0.7894, 0.581], ["Si", 0.968, 0.7945, 0.9026], ["Si", 0.2765, 0.4159, 0.0175], ["O", 0.1665, 0.1036, 0.8087], ["Si", 0.4936, 0.5226, 0.9599], ["O", 0.966, 0.1894, 0.7454], ["O", 0.1029, 0.4876, 0.331], ["O", 0.2848, 0.1591, 0.4151], ["O", 0.5419, 0.1793, 0.958], ["O", 0.219, 0.6335, 0.5213], ["Si", 0.0281, 0.3735, 0.3162], ["O", 0.7285, 0.5381, 0.8986], ["O", 0.7876, 0.3037, 0.8277], ["Si", 0.8905, 0.729, 0.5228], ["O", 0.3885, 0.0827, 0.8387], ["O", 0.5511, 0.5647, 0.0685], ["Si", 0.8585, 0.8532, 0.3154], ["O", 0.1029, 0.5492, 0.7731], ["O", 0.7743, 0.7227, 0.5966], ["O", 0.3677, 0.3339, 0.3311], ["O", 0.112, 0.2632, 0.3211], ["O", 0.4957, 0.2457, 0.477], ["Si", 0.7023, 0.6083, 0.5809], ["Si", 0.1827, 0.1426, 0.3305], ["O", 0.7749, 0.4639, 0.2693], ["O", 0.1967, 0.3477, 0.7538], ["Si", 0.2132, 0.7837, 0.8304], ["Si", 0.9428, 0.9101, 0.676], ["O", 0.1695, 0.6483, 0.1878], ["Hf", 0.6738, 0.0186, 0.6305], ["Si", 0.0804, 0.1202, 0.7079], ["O", 0.1879, 0.7868, 0.7004], ["O", 0.2959, 0.7385, 0.3393], ["O", 0.9354, 0.1848, 0.9552], ["O", 0.7243, 0.7082, 0.0579], ["O", 0.5982, 0.0854, 0.7609], ["Si", 0.4777, 0.2927, 0.9998], ["O", 0.9891, 0.3785, 0.8552], ["O", 0.5131, 0.5913, 0.8501], ["Si", 0.4927, 0.8982, 0.0261], ["Si", 0.9165, 0.2644, 0.8515], ["O", 0.5424, 0.3925, 0.9253], ["O", 0.9494, 0.6037, 0.2318], ["O", 0.9626, 0.8335, 0.5653], ["Si", 0.3663, 0.2656, 0.4441], ["Si", 0.4508, 0.7172, 0.8476], ["O", 0.2628, 0.9065, 0.8644], ["Si", 0.517, 0.781, 0.6173], ["Si", 0.9774, 0.0075, 0.2958], ["O", 0.0826, 0.7078, 0.3767], ["O", 0.3173, 0.6928, 0.8367], ["O", 0.2746, 0.4088, 0.1504], ["O", 0.1983, 0.8557, 0.5022], ["O", 0.9171, 0.3806, 0.4029], ["O", 0.295, 0.9784, 0.6682], ["O", 0.3451, 0.3003, 0.9698], ["O", 0.0849, 0.0524, 0.3619], ["Si", 0.6648, 0.7762, 0.1619], ["Si", 0.4919, 0.6179, 0.1822], ["O", 0.7492, 0.544, 0.468], ["O", 0.9422, 0.9082, 0.9801], ["O", 0.9615, 0.614, 0.5447], ["O", 0.8994, 0.6836, 0.9319], ["O", 0.6953, 0.3365, 0.4391], ["Si", 0.0751, 0.6106, 0.2795], ["O", 0.5572, 0.966, 0.9319], ["Si", 0.6191, 0.2708, 0.5308], ["Hf", 0.6782, 0.419, 0.7852], ["O", 0.3595, 0.5176, 0.9865], ["Si", 0.7973, 0.6102, 0.9852], ["O", 0.8536, 0.7544, 0.4004], ["Si", 0.8827, 0.4914, 0.1877], ["O", 0.4639, 0.7798, 0.9644], ["O", 0.1581, 0.0246, 0.0429], ["O", 0.4457, 0.5144, 0.2511], ["O", 0.0999, 0.4074, 0.5752], ["Si", 0.1122, 0.4309, 0.8346], ["O", 0.2482, 0.0906, 0.2193], ["O", 0.9454, 0.8282, 0.7783], ["Si", 0.279, 0.0204, 0.797], ["O", 0.2288, 0.8652, 0.1754], ["O", 0.8237, 0.9786, 0.677], ["O", 0.8469, 0.5163, 0.067], ["O", 0.482, 0.325, 0.1298], ["Si", 0.2547, 0.9881, 0.1263], ["O", 0.6771, 0.1452, 0.5374], ["O", 0.8604, 0.9846, 0.3706], ["Hf", 0.0988, 0.5676, 0.6118], ["O", 0.1611, 0.4369, 0.9575], ["O", 0.9579, 0.0829, 0.19], ["Si", 0.7838, 0.4285, 0.3973], ["O", 0.5085, 0.7856, 0.7515], ["O", 0.7239, 0.5275, 0.6793], ["O", 0.3863, 0.6995, 0.1507], ["Si", 0.1875, 0.3159, 0.623], ["O", 0.5858, 0.8892, 0.5805], ["O", 0.1037, 0.7606, 0.9059], ["Si", 0.2006, 0.7332, 0.4368], ["O", 0.6118, 0.3339, 0.6514]]}, "run_times": ["r²SCAN and HSE06 on the channel in our DFT code, 2 runs (3 to 12 atoms): 22 to 28 s each on 16 vCPUs (AMD EPYC, Intel Xeon).", "melt, quench and vibrations of the glass with PET-MAD, 6 runs (114 atoms): 2,569 to 2,647 s each on 4 vCPUs (AMD EPYC).", "r²SCAN relaxation of the glass in our DFT code, 6 runs (114 atoms): 123 to 323 s each on 16 vCPUs (AMD EPYC, Intel Xeon).", "levels of the glass in our DFT code, once with HSE06 and twice with dielectric-dependent PBE0, 6 runs (114 atoms): 223 to 369 s each on 16 vCPUs (AMD EPYC, Intel Xeon).", "melt and quench of the film with PET-MAD, 16 runs (135 atoms): 1,842 to 2,416 s each on 4 vCPUs (AMD EPYC).", "relaxation of the sheet on the film with PET-MAD and D3, 16 runs (171 atoms): 439 to 982 s each on 4 vCPUs (AMD EPYC).", "r²SCAN+rVV10 relaxation of the stack in our DFT code, 16 runs (171 atoms): 60 to 138 s each on 16 vCPUs (AMD EPYC, Intel Xeon)."]}